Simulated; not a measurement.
{"formula": "Zr6CuSn2", "space_group": "P-62m", "property": "Mössbauer parameters", "of": {"nucleus": "119Sn"}, "method": {"name": "r²SCAN", "program": "dft", "known_error": "In our tests its isomer shifts missed 27 measured ones by 0.12 mm/s on average, and its splittings were typically a quarter off, and too large for tin(II)."}, "notes": ["The parameters are for atoms at rest. Velocities are for the γ ray of 23.87 keV. The splitting has the sign of eQVzz, for the excited level's tabulated quadrupole moment Q of −132 mb (Stone, IAEA, INDC(NDS)-0833, 2021).", "The isomer shift is against CaSnO₃ or SnO₂, from the density at the nucleus by a straight line that is fitted to the measured shifts of 27 sites. How well it ranks similar crystals hasn't been tested.", "Spin–orbit coupling is left out, which can move the gradients at and beside Sn. In our tests it moved some heavy elements' by next to nothing, and Bi's in Bi₂Se₃ by over half."], "structure": {"cell": {"a": 7.834, "c": 3.696}, "sites": [["Zr", "3f", 0.3989, 0, 0], ["Zr", "3g", 0.754, 0, 0.5], ["Cu", "1a", 0, 0, 0], ["Sn", "2d", "1/3", "2/3", 0.5]], "relaxed_in": "r²SCAN", "starting_structure": "a calculated one from the Alexandria database"}, "values": {"sites": {"Sn": {"isomer_shift_mm_per_s": 1.7, "quadrupole_splitting_mm_per_s": -0.86, "Vzz_1e21_V_per_m2": 10.4, "asymmetry": 0, "Vzz_axis": "along c"}}}, "ground_state": {"method": "r²SCAN", "program": "dft", "energy_above_hull_meV_per_atom": 12, "magnetic_order": "none"}, "notes_on_the_results": {"notes": ["By Löwdin's projections, Sn's valence shell holds 1.34 s and 3.22 p electrons, of which the p orbital along the axis of Vzz holds 0.98 electrons, and the two across it 1.12 each on average. These counts move charge from anions to cations, so they compare only between sites with like neighbours, and to about 0.03 electron. In our tests an imbalance of under 0.2 electron followed the gradient poorly. In a few test crystals an s electron was worth about +3.6 mm/s of shift, and a p electron −0.4."]}, "run_times": {"this_property": ["r²SCAN single point with electric field gradients (9 atoms, 2,662 k-points): 27 s on 16 vCPUs (AMD EPYC).", "r²SCAN single point with electric field gradients (9 atoms, 1,088 k-points): 43 s on 4 vCPUs (AMD EPYC).", "r²SCAN single point (9 atoms, 637 k-points): 39 s on 4 vCPUs (AMD EPYC).", "Together these used 13 vCPU-minutes."]}}